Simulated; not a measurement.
{"formula": "SrPbO3", "space_group": "Pnma", "property": "an insulator's gap by self-consistent GW, the same whatever the starting functional", "method": {"name": "QSGW, starting from the crystal as relaxed in r²SCAN", "program": "VASP 6.6.1; our DFT code", "as_run": ["QSGW, by VASP on top of our DFT code's G₀W₀, on the structure that r²SCAN relaxed in our DFT code, without spin–orbit coupling or phonons. Starting from HSE06, the levels and orbitals are iterated in both G and the screening."], "by_quantity": ["band gap, least direct gap: QSGW"], "in_general": "Quasiparticle self-consistent GW iterates the levels and orbitals until they reproduce themselves, so it doesn't depend on the starting functional. Its screening lacks the attraction between electrons and holes and is too weak, so its gaps were 0.55 eV wider than measured ones on average over 154 crystals (Großmann and colleagues, 2025). Spin–orbit coupling and phonons, which both narrow gaps, are left out. Our DFT code calculates the first step and VASP the further cycles. Our own scripts extrapolate the first step in plane waves and k-points, add the cycles' change, corrected for their coarse mesh, and interpolate onto denser bands."}, "notes": ["QSGW, by VASP on top of our DFT code's G₀W₀, on the structure that r²SCAN relaxed in our DFT code, without spin–orbit coupling or phonons. Starting from HSE06, the levels and orbitals are iterated in both G and the screening."], "values": {"band_gap_by_QSGW_in_eV": 2.28, "least_direct_gap_by_QSGW_in_eV": 2.28}, "structure": {"cell": {"a": 6.013, "b": 8.355, "c": 5.876}, "sites": [["Sr", "4c", 0.0491, 0.25, 0.4875], ["Pb", "4a", 0, 0, 0], ["O", "4c", 0.4639, 0.25, 0.597], ["O", "8d", 0.2045, 0.5511, 0.7016]], "relaxed_in": "r²SCAN", "starting_structure": "a measured one from the Crystallography Open Database"}, "notes_on_the_results": {"notes": ["Band gap by QSGW: 2.28 eV, direct, at Γ. Other k-points, in another valley or along a flat band, lie so near an edge in energy that whether the gap is direct is too close to tell. Taken at face value, the valence band is 0.05 eV lower at a point near k = (0, 0.33, 0) than at Γ. Here k is in the reciprocal axes of the conventional cell.", "Between the two edge states HSE06 gives a gap of 1.38 eV, one step of GW from it gives 1.78 and QSGW gives 2.28.", "Spin–orbit coupling changes r²SCAN's gap by under 0.02 eV, which isn't included."], "on_the_method": {"caveats": ["The numerical error is about ±0.09 eV, its largest part from the cycles' basis."], "uncertainty_of_the_calculation": {"band gap": "0.09 eV"}}}, "run_times": {"this_calculation": ["Our DFT code, G₀W₀@HSE06 quasiparticle energies with their ground state (20 atoms, 3×3×3 k-mesh, 754 bands, 100 eV screening cutoff): 1.8 min on 16 vCPUs (Intel Xeon).", "Our DFT code, G₀W₀@HSE06 quasiparticle energies with their ground state (20 atoms, 54 k-points, 754 bands, 100 eV screening cutoff): 62 s on 60 vCPUs (AMD EPYC).", "Our DFT code, G₀W₀@r²SCAN quasiparticle energies with their ground state, 3 runs (20 atoms, 2 k-points): from 13 s (754 bands, 100 eV screening cutoff) to 50 s (1,521 bands, 165 eV screening cutoff) on 4 vCPUs (Intel Xeon), summing to 89 s.", "Our DFT code, G₀W₀@r²SCAN quasiparticle energies with their ground state (20 atoms, 2 k-points, 2,910 bands, 260 eV screening cutoff): 1.9 min on 16 vCPUs (Intel Xeon).", "Our DFT code, r²SCAN single point with band energies (20 atoms, 36 k-points, bands at 14 k-points): 15 s on 4 vCPUs (Intel Xeon).", "Our DFT code, r²SCAN+SOC single point with band energies (20 atoms, 36 k-points, with a search for the band edges over many further k-points): 23 s on 16 vCPUs (AMD EPYC)."]}}